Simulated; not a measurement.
{"formula": "CdSb2O6", "space_group": "P-31m", "property": "large polarons", "method": {"name": "r²SCAN, by Fröhlich's model and Feynman's solution of it, from the band masses, the Born charges and the vibrations at Γ", "program": "dft", "known_error": "In our tests on six simple semiconductors and halides, the electrons' coupling lay within 20% of the value that follows from measurements in five (listed by Devreese, arXiv:cond-mat/0004497) and was half of it in CuCl (whose measured phonon we took from memory), and holes, edges of d or f bands and compounds of Pb, Bi or Po weren't tested."}, "notes": ["Spin–orbit coupling is left out. Where an edge is made of the levels of Sb, other than s levels, it can change that carrier's mass severalfold, and the other values change with the mass.", "Masses are in electron masses, at the polar phonons' energy from each band edge, and α is the Fröhlich coupling. The model leaves out short-range forces, which can trap a carrier whatever its α.", "Here k is in the reciprocal vectors of the cell that is given.", "The remaining notes are on the crystal's structure and ground state.", "The gap of an oxide of Zn, Cd, In or tetravalent Sn in r²SCAN is often half the real one."], "caution": "Some of these results are doubtful; see the notes after them.", "values": {"electron_frohlich_coupling": 1.37, "electron_polaron_binding_meV": 79, "electron_polaron_mass_m_e": 0.34, "hole_frohlich_coupling": 6.18, "hole_polaron_binding_meV": null, "hole_polaron_mass_m_e": null, "mean_longitudinal_polar_phonon_meV": 57}, "structure": {"cell": {"a": 5.26, "c": 4.827}, "sites": [["Cd", "1a", 0, 0, 0], ["Sb", "2d", "1/3", "2/3", 0.5], ["O", "6k", 0.3657, 0, 0.2764]], "relaxed_in": "r²SCAN", "starting_structure": "a calculated one from the Materials Project"}, "ground_state": {"method": "r²SCAN", "program": "dft", "energy_above_hull_meV_per_atom": 0, "magnetic_order": "none"}, "notes_on_the_results": {"notes": ["ε∞ is 3.83 and ε₀ is 10.1, and 1/ε∞ − 1/ε₀, as a mean over directions, is 0.163. The longitudinal polar modes that screen most lie between 18 and 87 meV. One mean stands for them only roughly.", "Electrons, at Γ: the conductivity mass is 0.27, and α uses ⟨√m⟩² = 0.27. Summed over the polar modes, α is 1.37, and with a mean phonon of 57 meV the length √(ħ/2mω) is 15.9 Å. The polaron is bound by 78.8 meV, and its mass is 0.34.", "Holes, at a point near k = (0.34, 0.33, 0.33): the conductivity mass is 4.3, and α uses ⟨√m⟩² = 6.0. Summed over the polar modes, α is 6.18, and with a mean phonon of 59 meV the length √(ħ/2mω) is 3.3 Å. The polaron is bound by 413 meV, and its mass is 500. With the band's anisotropy, the coupling is taken to add to the polaron's mass as α = 10.10 would in a round band. By direction and band, the masses run from about 1.4 to 16 or more, so one mass stands for them only roughly. The polaron's binding and mass count as no value, since so strongly coupled a carrier may well trap itself and hop, which a large polaron's model doesn't describe."]}, "run_times": {"this_property": ["r²SCAN DFPT Γ-point phonons, permittivity and Born charges with their ground state (9 atoms, 150 k-points, further k-points of its own for the field's response): 20 s on 16 vCPUs (AMD EPYC).", "r²SCAN single point with band energies, 5 runs (9 atoms, 96 k-points): from 7 s (bands at 6 k-points) to 18 s (bands at 197 k-points) on 4 vCPUs (AMD EPYC), summing to 53 s.", "r²SCAN single point with band energies (9 atoms, 96 k-points, bands at 1 k-point): 4 s on 4 vCPUs (Intel Xeon 6975P-C).", "Together these used 9.1 vCPU-minutes."]}}